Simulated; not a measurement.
{"formula": "U3Ni3Sb4", "space_group": "I-43d", "property": "band gap", "method": {"name": "HSE06, without phonons or spin–orbit coupling", "program": "dft", "known_error": "We have no test on such magnets, and in our tests on four magnetic dioxides of actinides HSE06 missed the measured gap by 0.3 eV on average."}, "notes": ["The least direct gap is taken within one spin.", "Spin–orbit coupling, which is left out, splits the 5f bands of uranium, and may change this gap markedly.", "HSE06's band edges were sought on its k-mesh, at points where the ground state's bands lie at or near their edges, and where its own levels pointed to a narrower gap. So a place that symmetry doesn't fix is usually taken from those bands, and is only rough.", "HSE06 with spin–orbit coupling isn't set up here for magnets.", "Coordinates of k are in the reciprocal axes of the conventional cell.", "The remaining notes are on the crystal's structure and ground state.", "A partly filled 5f shell has several states in r²SCAN, and a calculation can end in one that is up to 0.1 eV per atom above the lowest, with another gap and another ranking of the magnetic orders.", "The ground state's moments on uranium are the spins alone, without the orbital moments that spin–orbit coupling brings. The real moments on uranium, and their order, may be quite different, or they may vanish.", "The ground state's band edges weren't searched for again with spin–orbit coupling, so its gap with that may be too wide. The ground state's two gaps alone don't show whether spin–orbit coupling has inverted the bands.", "r²SCAN can choose the wrong magnetic order, or give one to a crystal that really has none."], "caution": "The crystal's structure or ground state is in some doubt; see the notes after the results.", "structure": {"cell": {"a": 9.433}, "sites": [["U", "12a", 0.375, 0, 0.25], ["Ni", "12b", 0.875, 0, 0.25], ["Sb", "16c", 0.0809, 0.0809, 0.0809]], "relaxed_in": "r²SCAN", "starting_structure": "a calculated one from the Materials Project"}, "values": {"band_gap_eV": 0.95, "gap_type": "between opposite spins", "valence_top_at": "near k = (0.67, 0, 0)", "conduction_bottom_at": "Γ", "least_direct_gap_eV": 1.15, "least_direct_gap_at": "Γ", "band_gap_with_spin_orbit_eV": null}, "measured": ["Measured: band gap 0.27 eV (Y3Au3Sb4 type, polycrystal, thermal gap from exp(Eg/2kT) fit above about 230 K, resistivity and Hall effect).", "Measured: band gap 0.27 eV (Y3Au3Sb4 type, polycrystal, thermal gap from exp(Eg/2kT) above about 230 K, resistivity and Hall effect)."], "ground_state": {"method": "r²SCAN", "program": "dft", "energy_above_hull_meV_per_atom": 0, "band_gap_eV": 0.13, "band_gap_with_spin_orbit_eV": 0.12, "magnetic_order": "ferromagnetic", "kind_of_order_is_decided_in_this_method": false}, "notes_on_the_results": {"notes": ["The valence top is in the minority spin, and the conduction bottom in the other.", "The remaining notes are on the crystal's structure and ground state.", "The magnetic order is undecided, since the lowest states are too close to rank with confidence.", "A distortion to a lower symmetry strains the crystal by up to 0.4% and shifts atoms by up to 0.02 Å, which is averaged out in the structure that is given."]}, "run_times": {"this_property": ["HSE06 single point with band energies, 2 runs (20 atoms, 3×3×3 k-mesh, bands at 1 k-point, spin-polarised): 52 to 74 min each on 32 vCPUs.", "PBEsol+U single point, 2 runs (20 atoms, 2×2×2 k-mesh, spin-polarised): 50 s to 11 min each on 4 vCPUs (AMD EPYC).", "PBEsol+U search for the lowest filling of the orbitals (20 atoms, 2×2×2 k-mesh, spin-polarised, light settings): 24 min on 4 vCPUs (AMD EPYC).", "Together these used 70 vCPU-hours."]}}